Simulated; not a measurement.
{"formula": "PbFe12O19", "space_group": "P6_3/mmc", "property": "relaxed structure and ground state", "method": {"name": "r²SCAN", "program": "dft", "spin_orbit_shift_from": {"band gap": "r²SCAN+SOC", "formation energy": "r²SCAN+SOC"}, "in_general": "The crystal is relaxed with density functional theory in a plane-wave PAW code, using r²SCAN, a meta-GGA functional, with spin. DFT starts from a learned potential's guess (PET-MAD or PET-OMat) where that lies near the starting structure, and from the starting structure too where the guess goes far. A few collinear magnetic orders are tried wherever a moment survives, and the relaxation keeps the starting symmetry unless such an order lowers it. All this is at 0 K, for perfectly ordered crystals, without zero-point energy, spin–orbit coupling, a Hubbard U or long-range dispersion forces."}, "structure": {"cell": {"a": 5.865, "c": 22.99}, "sites": [["Pb", "2c", "1/3", "2/3", 0.25], ["Fe", "2a", 0, 0, 0], ["Fe", "2b", 0, 0, 0.25], ["Fe", "4f", "1/3", "2/3", 0.5268], ["Fe", "4f", "1/3", "2/3", 0.6909], ["Fe", "12k", 0.1689, 0.3378, 0.109], ["O", "4e", 0, 0, 0.1522], ["O", "4f", "1/3", "2/3", 0.0553], ["O", "6h", 0.8178, 0.6356, 0.25], ["O", "12k", 0.1575, 0.315, 0.5523], ["O", "12k", 0.4976, 0.9952, 0.151]], "relaxed_in": "r²SCAN", "starting_structure": "a calculated one from the Materials Project", "before_relaxation": {"space_group": "P6_3/mmc", "cell": {"a": 5.966, "c": 23.222}, "sites": [["Pb", "2c", "1/3", "2/3", 0.25], ["Fe", "2a", 0, 0, 0], ["Fe", "2b", 0, 0, 0.25], ["Fe", "4f", "1/3", "2/3", 0.5269], ["Fe", "4f", "1/3", "2/3", 0.6909], ["Fe", "12k", 0.1678, 0.3356, 0.1085], ["O", "4e", 0, 0, 0.1522], ["O", "4f", "1/3", "2/3", 0.0562], ["O", "6h", 0.8174, 0.6348, 0.25], ["O", "12k", 0.1518, 0.3036, 0.5505], ["O", "12k", 0.4976, 0.9952, 0.1498]]}}, "values": {"volume_Å3_per_atom": 10.7, "density_g_per_cm3": 5.73, "formation_energy_eV_per_atom": -1.641, "cohesive_energy_eV_per_atom": 5.17, "band_gap_eV": 0.92, "least_direct_gap_eV": 1.24, "formation_energy_with_spin_orbit_eV_per_atom": -1.63, "band_gap_with_spin_orbit_eV": 0.92, "magnetic_order": "ferrimagnetic", "net_spin_moment_μB_per_formula_unit": 20.0, "largest_atomic_spin_moment_μB": 3.82}, "notes_on_the_results": {"notes": ["Relaxed PbFe₁₂O₁₉: space group P6_3/mmc, 64 atoms in the primitive cell, 10.70 Å³ per atom, 5.73 g/cm³", "Neighbours: Pb has 12 O (6 at 2.82 and 6 at 2.94 Å) [PbO₁₂ anticuboctahedron]. Fe1, Fe4 and Fe5 have 6 O at 1.93 to 2.11 Å [FeO₆ octahedron, angles 81 to 100°]. Fe2 has 5 O (3 at 1.85 and 2 at 2.25 Å) [FeO₅ trigonal bipyramid]. Fe3 has 4 O (3 at 1.88 and 1 at 1.89 Å) [FeO₄ tetrahedron]. O1 has 4 Fe (3 at 1.98 and 1 at 2.25 Å). O2 and O4 have 4 Fe at 1.88 to 2.11 Å. O3 has 3 Fe (1 at 1.85 and 2 at 2.05 Å) and 2 Pb at 2.94 Å. O5 has 3 Fe (2 at 1.93 and 1 at 1.95 Å) and 1 Pb at 2.82 Å. The shortest Fe–Fe distance is 2.72 Å and Pb–Fe 3.39 Å.", "Formation energy: −1.641 eV per atom, from fcc Pb (space group Fm-3m), ferromagnetic bcc Fe (space group Im-3m) and O₂ molecules.", "Magnetism: ferrimagnetic, with a net moment of 20.00 μB per formula unit (μ₀M = 0.681 T). Spins are parallel out to 3.04 Å, and opposed in all of the Fe1–Fe3 pairs at 3.44 Å and in all of the Fe4–Fe5 pairs at 3.48 Å. The moments within atomic spheres, whose radii are about 0.4 of each atom's shortest bond and so grow with it, are Fe1 3.82, Fe2 3.57, Fe3 −3.55, Fe4 −3.67, Fe5 3.77, O1 0.42, O2 0.11, O3 0.04, O4 0.09, O5 0.20 μB.", "This is the lowest state found from 88 collinear starts. On the structure relaxed from parallel spins, rougher runs with fewer k-points give the states these energies in meV per Fe, by the share of pairs that are opposed: this order (none of Fe4–Fe4 at 2.74 Å, none of Fe1–Fe5 at 3.07 Å, all of Fe1–Fe3 at 3.49 Å, all of Fe4–Fe5 at 3.52 Å, none of Fe2–Fe5 at 3.68 Å and all of Fe2–Fe4 at 3.69 Å), −327; all of Fe4–Fe4 at 2.74 Å, none of Fe1–Fe5 at 3.07 Å, all of Fe1–Fe3 at 3.49 Å, all of Fe4–Fe5 at 3.52 Å, half of Fe2–Fe5 at 3.68 Å and half of Fe2–Fe4 at 3.69 Å, −304; half of Fe4–Fe4 at 2.74 Å, 1/4 of Fe1–Fe5 at 3.07 Å, 3/4 of Fe1–Fe3 at 3.49 Å, all of Fe4–Fe5 at 3.52 Å, 1/4 of Fe2–Fe5 at 3.68 Å and 3/4 of Fe2–Fe4 at 3.69 Å, −287; parallel, 0. With each relaxed and with the full k-points, this state lies 350 meV per Fe below parallel spins. The list leaves out further states, from −286 up.", "Band gap (r²SCAN): 0.92 eV, from the top of the valence bands at a point near k = (0.07, 0, 0) in the majority spin to the bottom of the conduction bands at Γ in the other. At their nearest, the two edges' k-points lie 0.08 Å⁻¹ apart. The least direct gap within one spin is 1.24 eV, at Γ. Here k is in the reciprocal axes of the conventional cell.", "Band gap in r²SCAN, with spin–orbit coupling: 0.92 eV, against 0.92 eV without it.", "Spin moments in μB with the coupling (and without it, on the same k-mesh), given without their signs, and started from the ground state's own along c: Fe 3.54 to 3.82 (3.55 to 3.82), O 0.04 to 0.42 (0.04 to 0.42), net 19.99 (20.00) per formula unit. Orbital moments aren't counted.", "In r²SCAN the coupling raises the formation energy by 0.011 eV per atom, to −1.630."]}, "run_times": {"this_calculation": ["The learned potential PET-OMat, first guess at the structure, which DFT may not use (64 atoms): 9 s on 4 vCPUs (Intel Xeon).", "r²SCAN single point, 91 runs: from 11 s (64 atoms, 50 k-points, light settings) to 2.8 min (64 atoms, 50 k-points, spin-polarised, light settings) on 16 vCPUs, summing to 74 min.", "r²SCAN relaxation, 5 runs (64 atoms, spin-polarised): from 41 s (98 k-points, 2 steps) to 2.4 min (50 k-points, 9 steps) on 16 vCPUs, summing to 6.3 min.", "r²SCAN single point with band energies, 3 runs (64 atoms, 98 k-points, spin-polarised): from 49 s (bands at 10 k-points) to 2.2 min (bands at 46 k-points) on 16 vCPUs, summing to 3.8 min.", "r²SCAN+SOC single point with band energies (64 atoms, 50 k-points, bands at 13 k-points): 29 min on 16 vCPUs (AMD EPYC).", "Together these used 30 vCPU-hours."]}}